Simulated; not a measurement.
{"series": "HfO2 with n Ba on cation sites and n W on cation sites, in a cell of 32 formula units, stress-free", "what_changes": "the number n", "about": "These values are gathered from the members' own records, and the series may have further members that aren't given here. A pair of members is compared in the methods that have both. The methods disagree on it if two put it in opposite orders, each by more than any stated margin, and it's otherwise too close to tell if one is within that margin. Signs are counted likewise. A percentage is null where the mean size is within the margin. Agreement between methods doesn't show that they're right.", "quantities": [{"quantity": "the monoclinic (P2₁/c) phase's energy over the polar phase's, in meV per formula unit", "methods_and_checks": ["DFT, from structures that the learned potential PET-MAD proposed. Each semilocal functional has its own relaxations, and any other method is a single point on those of r²SCAN+rVV10. The nearest checks against measurements follow, for r²SCAN+rVV10. The tetragonal phase's energy over the monoclinic's at 0 K, against the heats of that change in hot HfO2 and ZrO2: 28% too high on 2 values (mark 30%); the change is 98% off. This missed our marks. Whether the dopants with which one lab found a high remanent polarisation (Y, La, Sr, Ba, Nd, Sm and Er) favour polar over monoclinic HfO2, at 6.25%, more than those with a low one (Al, Ga, In, Mg, Co and Ni): 42 of 42 pairs go the right way. This met our marks. The order within either group wasn't tested. Which way HfO2's phases move with more Y, Sr, Ba, Mg or Ce, against experiment: 5 of 6 go the right way. This met our marks. The wrong one is Mg's."], "members": [{"member": "n = 0 (Hf32O64)", "r²SCAN+rVV10": -44.2, "r²SCAN": -61.7, "PBEsol": -60.8, "LDA": -49.6, "HSE06": -69.3, "RPA@r²SCAN": -45.1}, {"member": "n = 1 (Hf30BaWO64)", "r²SCAN+rVV10": -32.0, "r²SCAN": -46.1, "PBEsol": -47.3, "LDA": -38.0, "HSE06": -51.9}, {"member": "n = 2 (Hf28Ba2W2O64)", "r²SCAN+rVV10": -20.7, "r²SCAN": -41.4, "PBEsol": -32.3, "LDA": -19.8, "HSE06": -56.7}], "agreement": {"margin": 2.0, "all methods": {"on_each_member's_sign": {"agree": 3, "disagree": 0}, "on_each_pair's_order": {"agree": 2, "disagree": 1}}, "r²SCAN against r²SCAN+rVV10": {"on_each_member's_sign": {"agree": 3, "disagree": 0}, "on_each_pair's_order": {"agree": 3, "disagree": 0}, "mean_difference": -17.4, "mean_absolute_difference_as_percent_of_the_mean_size": 54.0, "mean_absolute_difference_in_changes_between_members_as_percent_of_their_mean_size": 28.1}, "PBEsol against r²SCAN+rVV10": {"on_each_member's_sign": {"agree": 3, "disagree": 0}, "on_each_pair's_order": {"agree": 3, "disagree": 0}, "mean_difference": -14.5, "mean_absolute_difference_as_percent_of_the_mean_size": 44.9, "mean_absolute_difference_in_changes_between_members_as_percent_of_their_mean_size": 21.3}, "LDA against r²SCAN+rVV10": {"on_each_member's_sign": {"agree": 3, "disagree": 0}, "on_each_pair's_order": {"agree": 3, "disagree": 0}, "mean_difference": -3.5, "mean_absolute_difference_as_percent_of_the_mean_size": 12.7, "mean_absolute_difference_in_changes_between_members_as_percent_of_their_mean_size": 29.4}, "HSE06 against r²SCAN+rVV10": {"on_each_member's_sign": {"agree": 3, "disagree": 0}, "on_each_pair's_order": {"agree": 2, "disagree": 1}, "mean_difference": -27.0, "mean_absolute_difference_as_percent_of_the_mean_size": 83.6, "mean_absolute_difference_in_changes_between_members_as_percent_of_their_mean_size": 68.5}}}, {"quantity": "the tetragonal (P4₂/nmc) phase's energy over the polar phase's, in meV per formula unit", "methods_and_checks": ["DFT, from structures that the learned potential PET-MAD proposed. Each semilocal functional has its own relaxations, and any other method is a single point on those of r²SCAN+rVV10. The nearest checks against measurements follow, for r²SCAN+rVV10. The tetragonal phase's energy over the monoclinic's at 0 K, against the heats of that change in hot HfO2 and ZrO2: 28% too high on 2 values (mark 30%); the change is 98% off. This missed our marks. Whether the dopants with which one lab found a high remanent polarisation (Y, La, Sr, Ba, Nd, Sm and Er) favour polar over monoclinic HfO2, at 6.25%, more than those with a low one (Al, Ga, In, Mg, Co and Ni): 42 of 42 pairs go the right way. This met our marks. The order within either group wasn't tested. Which way HfO2's phases move with more Y, Sr, Ba, Mg or Ce, against experiment: 5 of 6 go the right way. This met our marks. The wrong one is Mg's."], "members": [{"member": "n = 0 (Hf32O64)", "r²SCAN+rVV10": 81.3, "r²SCAN": 82.7, "PBEsol": 75.3, "LDA": 68.3, "HSE06": 77.2, "RPA@r²SCAN": 74.4}, {"member": "n = 1 (Hf30BaWO64)", "note": "Its own record lists a doubt. The cell that is listed as tetragonal is so only on average. It has distorted with the cell's own period, and only 47% of the Hf and Zr that could have eight bonds keep them. An undistorted tetragonal phase would lie higher. In r²SCAN, the tetragonal phase distorted past our own limits for counting it as that phase.", "r²SCAN+rVV10": 42.2, "PBEsol": 38.9, "LDA": 35.3, "HSE06": 36.1}, {"member": "n = 2 (Hf28Ba2W2O64)", "note": "Its own record lists a doubt. The cell that is listed as tetragonal is so only on average. It has distorted with the cell's own period, and only 50% of the Hf and Zr that could have eight bonds keep them. An undistorted tetragonal phase would lie higher.", "r²SCAN+rVV10": -5.5, "r²SCAN": -4.9, "PBEsol": -5.3, "LDA": -6.4, "HSE06": -12.0}], "agreement": {"margin": 2.0, "all methods": {"on_each_member's_sign": {"agree": 3, "disagree": 0}, "on_each_pair's_order": {"agree": 3, "disagree": 0}}, "PBEsol against r²SCAN+rVV10": {"on_each_member's_sign": {"agree": 3, "disagree": 0}, "on_each_pair's_order": {"agree": 3, "disagree": 0}, "mean_difference": -3.03, "mean_absolute_difference_as_percent_of_the_mean_size": 7.4, "mean_absolute_difference_in_changes_between_members_as_percent_of_their_mean_size": 7.1}, "LDA against r²SCAN+rVV10": {"on_each_member's_sign": {"agree": 3, "disagree": 0}, "on_each_pair's_order": {"agree": 3, "disagree": 0}, "mean_difference": -6.93, "mean_absolute_difference_as_percent_of_the_mean_size": 16.1, "mean_absolute_difference_in_changes_between_members_as_percent_of_their_mean_size": 13.9}, "HSE06 against r²SCAN+rVV10": {"on_each_member's_sign": {"agree": 3, "disagree": 0}, "on_each_pair's_order": {"agree": 3, "disagree": 0}, "mean_difference": -5.57, "mean_absolute_difference_as_percent_of_the_mean_size": 12.9, "mean_absolute_difference_in_changes_between_members_as_percent_of_their_mean_size": 2.8}, "r²SCAN against r²SCAN+rVV10": {"on_each_member's_sign": {"agree": 2, "disagree": 0}, "on_each_pair's_order": {"agree": 1, "disagree": 0}, "mean_difference": 1.0, "mean_absolute_difference_as_percent_of_the_mean_size": 2.3, "mean_absolute_difference_in_changes_between_members_as_percent_of_their_mean_size": 0.9}}}, {"quantity": "the polar phase's gap, in eV", "methods_and_checks": ["DFT, from structures that the learned potential PET-MAD proposed. Each semilocal functional has its own relaxations, and any other method is a single point on those of r²SCAN+rVV10. The gap counts a defect's level. The nearest checks against measurements follow. The HSE06 gap, against a film of Hf0.5Zr0.5O2: 6% too high on 1 value (mark 10%). This met our marks."], "members": [{"member": "n = 0 (Hf32O64)", "r²SCAN+rVV10": 4.98, "r²SCAN": 4.98, "PBEsol": 4.38, "LDA": 4.37, "HSE06": 6.14, "G₀W₀@r²SCAN": 6.47}, {"member": "n = 1 (Hf30BaWO64)", "r²SCAN+rVV10": 2.53, "r²SCAN": 2.63, "PBEsol": 2.22, "LDA": 2.11, "HSE06": 3.56}, {"member": "n = 2 (Hf28Ba2W2O64)", "r²SCAN+rVV10": 2.68, "r²SCAN": 2.83, "PBEsol": 2.36, "LDA": 2.28, "HSE06": 3.72}], "agreement": {"margin": 0.03, "all methods": {"on_each_member's_sign": {"agree": 3, "disagree": 0}, "on_each_pair's_order": {"agree": 3, "disagree": 0}}, "r²SCAN against r²SCAN+rVV10": {"on_each_member's_sign": {"agree": 3, "disagree": 0}, "on_each_pair's_order": {"agree": 3, "disagree": 0}, "mean_difference": 0.0833, "mean_absolute_difference_as_percent_of_the_mean_size": 2.5, "mean_absolute_difference_in_changes_between_members_as_percent_of_their_mean_size": 6.1}, "PBEsol against r²SCAN+rVV10": {"on_each_member's_sign": {"agree": 3, "disagree": 0}, "on_each_pair's_order": {"agree": 3, "disagree": 0}, "mean_difference": -0.41, "mean_absolute_difference_as_percent_of_the_mean_size": 12.1, "mean_absolute_difference_in_changes_between_members_as_percent_of_their_mean_size": 11.8}, "LDA against r²SCAN+rVV10": {"on_each_member's_sign": {"agree": 3, "disagree": 0}, "on_each_pair's_order": {"agree": 3, "disagree": 0}, "mean_difference": -0.477, "mean_absolute_difference_as_percent_of_the_mean_size": 14.0, "mean_absolute_difference_in_changes_between_members_as_percent_of_their_mean_size": 8.6}, "HSE06 against r²SCAN+rVV10": {"on_each_member's_sign": {"agree": 3, "disagree": 0}, "on_each_pair's_order": {"agree": 3, "disagree": 0}, "mean_difference": 1.08, "mean_absolute_difference_as_percent_of_the_mean_size": 31.7, "mean_absolute_difference_in_changes_between_members_as_percent_of_their_mean_size": 5.3}}}, {"quantity": "the barrier to uniform reversal by the tetragonal structure, in meV per formula unit", "methods_and_checks": ["DFT, from structures that the learned potential PET-MAD proposed. Each semilocal functional has its own relaxations, and any other method is a single point on those of r²SCAN+rVV10. A barrier is its top over the starting state, so it leaves out the larger climb from any lower structure on the way. Barriers have no measured values. The nearest checks against measurements follow, for r²SCAN+rVV10. The steepest slope of a uniform reversal's energy against its polarisation, on the route where it's least, against the coercive fields along c of (111) HfO2 films with Ce, Y or Zr: 7.7 times as large on 5 values (mark 50%). This missed our marks. Films switch by nuclei and moving walls."], "members": [{"member": "n = 0 (Hf32O64)", "r²SCAN+rVV10": 85.6, "r²SCAN": 84.6, "PBEsol": 79.8, "LDA": 78.9, "HSE06": 80.2, "RPA@r²SCAN": 83.9}, {"member": "n = 1 (Hf30BaWO64)", "r²SCAN+rVV10": 60.5, "r²SCAN": 61.0, "PBEsol": 56.8, "LDA": 64.1, "HSE06": 51.6}, {"member": "n = 2 (Hf28Ba2W2O64)", "note": "Its own record lists a doubt. In r²SCAN, the reversed state of the route by the tetragonal structure relaxed to a structure nearer to the Pbcn phase.", "PBEsol": 25.0, "LDA": 30.7, "HSE06": 15.5}]}, {"quantity": "the barrier to uniform reversal across the cation planes, in meV per formula unit", "methods_and_checks": ["DFT, from structures that the learned potential PET-MAD proposed. Each semilocal functional has its own relaxations, and any other method is a single point on those of r²SCAN+rVV10. A barrier is its top over the starting state, so it leaves out the larger climb from any lower structure on the way. Barriers have no measured values. The nearest checks against measurements follow, for r²SCAN+rVV10. The steepest slope of a uniform reversal's energy against its polarisation, on the route where it's least, against the coercive fields along c of (111) HfO2 films with Ce, Y or Zr: 7.7 times as large on 5 values (mark 50%). This missed our marks. Films switch by nuclei and moving walls."], "members": [{"member": "n = 0 (Hf32O64)", "r²SCAN+rVV10": 167.7, "r²SCAN": 182.0, "PBEsol": 170.5, "LDA": 166.2, "HSE06": 200.1, "RPA@r²SCAN": 180.2}, {"member": "n = 1 (Hf30BaWO64)", "r²SCAN+rVV10": 150.0, "r²SCAN": 162.0, "PBEsol": 149.6, "LDA": 146.5, "HSE06": 177.5}, {"member": "n = 2 (Hf28Ba2W2O64)", "r²SCAN+rVV10": 124.6, "r²SCAN": 139.7, "PBEsol": 125.8, "LDA": 127.6, "HSE06": 149.4}], "agreement": {"margin": 2.0, "all methods": {"on_each_member's_sign": {"agree": 3, "disagree": 0}, "on_each_pair's_order": {"agree": 3, "disagree": 0}}, "r²SCAN against r²SCAN+rVV10": {"on_each_member's_sign": {"agree": 3, "disagree": 0}, "on_each_pair's_order": {"agree": 3, "disagree": 0}, "mean_difference": 13.8, "mean_absolute_difference_as_percent_of_the_mean_size": 9.4, "mean_absolute_difference_in_changes_between_members_as_percent_of_their_mean_size": 7.2}, "PBEsol against r²SCAN+rVV10": {"on_each_member's_sign": {"agree": 3, "disagree": 0}, "on_each_pair's_order": {"agree": 3, "disagree": 0}, "mean_difference": 1.2, "mean_absolute_difference_as_percent_of_the_mean_size": 1.0, "mean_absolute_difference_in_changes_between_members_as_percent_of_their_mean_size": 7.4}, "LDA against r²SCAN+rVV10": {"on_each_member's_sign": {"agree": 3, "disagree": 0}, "on_each_pair's_order": {"agree": 3, "disagree": 0}, "mean_difference": -0.667, "mean_absolute_difference_as_percent_of_the_mean_size": 1.8, "mean_absolute_difference_in_changes_between_members_as_percent_of_their_mean_size": 15.1}, "HSE06 against r²SCAN+rVV10": {"on_each_member's_sign": {"agree": 3, "disagree": 0}, "on_each_pair's_order": {"agree": 3, "disagree": 0}, "mean_difference": 28.2, "mean_absolute_difference_as_percent_of_the_mean_size": 19.1, "mean_absolute_difference_in_changes_between_members_as_percent_of_their_mean_size": 17.6}}}, {"quantity": "the barrier on the lowest free path found, in meV per formula unit", "methods_and_checks": ["DFT, from structures that the learned potential PET-MAD proposed. Each semilocal functional has its own relaxations, and any other method is a single point on those of r²SCAN+rVV10. A barrier is its top over the starting state, so it leaves out the larger climb from any lower structure on the way. On a free path the rows of atoms needn't reverse in step, so its barrier depends on the cell's size. The main method is r²SCAN+rVV10. The other methods have only the saddle that is highest in the main one. Barriers have no measured values. The nearest checks against measurements follow, for r²SCAN+rVV10. The steepest slope of a uniform reversal's energy against its polarisation, on the route where it's least, against the coercive fields along c of (111) HfO2 films with Ce, Y or Zr: 7.7 times as large on 5 values (mark 50%). This missed our marks. Films switch by nuclei and moving walls."], "members": [{"member": "n = 0 (Hf32O64)", "r²SCAN+rVV10": 60.9, "r²SCAN": 65.4, "PBEsol": 60.0, "LDA": 59.7}, {"member": "n = 1 (Hf30BaWO64)", "r²SCAN+rVV10": 45.3, "r²SCAN": 42.8, "PBEsol": 41.6, "LDA": 42.2}, {"member": "n = 2 (Hf28Ba2W2O64)", "note": "Its own record lists a doubt. In PET-MAD the free path passes through a structure 23 meV per formula unit below both polar states. The barrier that is given counts from the start, and the climb out of that structure is larger. The structure found as the free path's top lies no higher than an end of its path in HSE06 (-3.1 meV per formula unit), so it's no top there, and isn't given as a barrier. The free path's top lies at -0.16 eV a cell in PET-MAD and 0.29 in r²SCAN+rVV10, where an atom has moved 0.26 Å from the path. So the search is a poor guide here, and it wasn't tested that this saddle still joins the two states.", "r²SCAN+rVV10": 9.0, "r²SCAN": 2.8, "PBEsol": 9.6, "LDA": 13.3}]}, {"quantity": "the polarisation that reverses by the tetragonal structure, in μC/cm²", "methods_and_checks": ["DFT, from structures that the learned potential PET-MAD proposed. Each semilocal functional has its own relaxations, and any other method is a single point on those of r²SCAN+rVV10. The nearest checks against measurements follow, for r²SCAN+rVV10. The polarisation by the tetragonal route, against spontaneous ones inferred from Y-doped HfO2 films: 12% off on 3 values (mark 20%). This met our marks. That polarisation, against √3 times the remanent one of (111) HfO2 films with Ce, Y or Zr: 2.1 times as large on 5 values (mark 20%); the changes are 46% off; 2 of 2 go the right way. This missed our marks. A remanent value counts only the part of a film that is polar and switches."], "members": [{"member": "n = 0 (Hf32O64)", "r²SCAN+rVV10": 53.9, "r²SCAN": 52.2, "PBEsol": 54.4, "LDA": 56.9}, {"member": "n = 1 (Hf30BaWO64)", "r²SCAN+rVV10": 52.6, "r²SCAN": 49.7, "PBEsol": 52.7, "LDA": 55.8}, {"member": "n = 2 (Hf28Ba2W2O64)", "note": "Its own record lists a doubt. In r²SCAN, the reversed state of the route by the tetragonal structure relaxed to a structure nearer to the Pbcn phase.", "r²SCAN+rVV10": 49.9, "PBEsol": 49.9, "LDA": 53.2}], "agreement": {"margin": 0.3, "all methods": {"on_each_member's_sign": {"agree": 3, "disagree": 0}, "on_each_pair's_order": {"agree": 3, "disagree": 0}}, "PBEsol against r²SCAN+rVV10": {"on_each_member's_sign": {"agree": 3, "disagree": 0}, "on_each_pair's_order": {"agree": 3, "disagree": 0}, "mean_difference": 0.2, "mean_absolute_difference_as_percent_of_the_mean_size": 0.4, "mean_absolute_difference_in_changes_between_members_as_percent_of_their_mean_size": 12.5}, "LDA against r²SCAN+rVV10": {"on_each_member's_sign": {"agree": 3, "disagree": 0}, "on_each_pair's_order": {"agree": 3, "disagree": 0}, "mean_difference": 3.17, "mean_absolute_difference_as_percent_of_the_mean_size": 6.1, "mean_absolute_difference_in_changes_between_members_as_percent_of_their_mean_size": 7.5}, "r²SCAN against r²SCAN+rVV10": {"on_each_member's_sign": {"agree": 2, "disagree": 0}, "on_each_pair's_order": {"agree": 1, "disagree": 0}, "mean_difference": -2.3, "mean_absolute_difference_as_percent_of_the_mean_size": 4.3, "mean_absolute_difference_in_changes_between_members_as_percent_of_their_mean_size": 92.3}}}, {"quantity": "the polarisation that reverses across the cation planes, in μC/cm²", "methods_and_checks": ["DFT, from structures that the learned potential PET-MAD proposed. Each semilocal functional has its own relaxations, and any other method is a single point on those of r²SCAN+rVV10. The nearest checks against measurements follow, for r²SCAN+rVV10. The polarisation by the tetragonal route, against spontaneous ones inferred from Y-doped HfO2 films: 12% off on 3 values (mark 20%). This met our marks. That polarisation, against √3 times the remanent one of (111) HfO2 films with Ce, Y or Zr: 2.1 times as large on 5 values (mark 20%); the changes are 46% off; 2 of 2 go the right way. This missed our marks. A remanent value counts only the part of a film that is polar and switches."], "members": [{"member": "n = 0 (Hf32O64)", "r²SCAN+rVV10": 68.2, "r²SCAN": 69.3, "PBEsol": 67.7, "LDA": 67.4}, {"member": "n = 1 (Hf30BaWO64)", "r²SCAN+rVV10": 68.0, "r²SCAN": 70.0, "PBEsol": 68.0, "LDA": 67.1}, {"member": "n = 2 (Hf28Ba2W2O64)", "r²SCAN+rVV10": 73.9, "r²SCAN": 78.8, "PBEsol": 73.8, "LDA": 70.2}], "agreement": {"margin": 0.3, "all methods": {"on_each_member's_sign": {"agree": 3, "disagree": 0}, "on_each_pair's_order": {"agree": 2, "disagree": 0, "too_close_to_tell": 1}}, "r²SCAN against r²SCAN+rVV10": {"on_each_member's_sign": {"agree": 3, "disagree": 0}, "on_each_pair's_order": {"agree": 2, "disagree": 0, "too_close_to_tell": 1}, "mean_difference": 2.67, "mean_absolute_difference_as_percent_of_the_mean_size": 3.8, "mean_absolute_difference_in_changes_between_members_as_percent_of_their_mean_size": 64.4}, "PBEsol against r²SCAN+rVV10": {"on_each_member's_sign": {"agree": 3, "disagree": 0}, "on_each_pair's_order": {"agree": 2, "disagree": 0, "too_close_to_tell": 1}, "mean_difference": -0.2, "mean_absolute_difference_as_percent_of_the_mean_size": 0.3, "mean_absolute_difference_in_changes_between_members_as_percent_of_their_mean_size": 8.5}, "LDA against r²SCAN+rVV10": {"on_each_member's_sign": {"agree": 3, "disagree": 0}, "on_each_pair's_order": {"agree": 2, "disagree": 0, "too_close_to_tell": 1}, "mean_difference": -1.8, "mean_absolute_difference_as_percent_of_the_mean_size": 2.6, "mean_absolute_difference_in_changes_between_members_as_percent_of_their_mean_size": 49.2}}}]}